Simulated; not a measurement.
{"series": "on β-Si₃N₄(0001) with 6.0 NH₂ and 6.0 NH per nm²: SiMe₃(NMe₂) binds at N–H and loses L as HL", "what_changes": "which ligand L reacts", "about": "These values are gathered from the members' own records, and the series may have further members that aren't given here. A pair of members is compared in the methods that have both. The methods disagree on it if two put it in opposite orders, each by more than any stated margin, and it's otherwise too close to tell if one is within that margin. Signs are counted likewise. A percentage is null where the mean size is within the margin. Agreement between methods doesn't show that they're right.", "quantities": [{"quantity": "the barrier from the lowest earlier minimum on the surface to the saddle, in eV", "methods_and_checks": ["Plane-wave PAW DFT on slabs in the DFT code, with no zero-point terms. A learned potential proposed the structures, r²SCAN+rVV10 converged them, and any other method is a single point on those. This sort of step missed our check against measurements. Against 4 measured apparent activation energies, of silanes with silica's OH and of water with Al–CH₃, with zero-point terms added, r²SCAN+rVV10 was off by 0.27 eV on average (31% of their mean size), and too low in 2. On the same structures the error was 0.26 eV (30%) in HSE06-D3(BJ), 0.28 eV (33%) in rev-vdW-DF2, 0.48 eV (56%) in RPBE. Of 5 differences over 0.3 eV between those cases, r²SCAN+rVV10 had the right sign in 3, and was off by 0.45 eV (55%) on average. One reference was measured in supercritical CO₂, and one is our slope through two measured rates. No barrier of a metal precursor, or on a nitride, was checked. As a rough test of energies, one molecule's ligand exchanges in r²SCAN+rVV10 released this share of a whole cycle's measured heat, which includes the film's condensation: 72% for Al₂O₃. RPBE has no dispersion term, so can put a state that dispersion binds, as it does a large adsorbed molecule, far too high. The methods' agreement is therefore also counted without it. A value “on a cluster” is a hybrid's on the slab, corrected to the named method on a cluster that is cut from it, and so isn't independent of that hybrid's."], "members": [{"member": "Me", "r²SCAN+rVV10": 2.44, "CCSD(T) on a cluster": 2.52, "HSE06-D3(BJ)": 2.44, "rev-vdW-DF2": 2.47, "RPBE": 3.17, "ωB97M-V": 2.51}, {"member": "NMe₂", "r²SCAN+rVV10": 1.6, "CCSD(T) on a cluster": 1.63, "HSE06-D3(BJ)": 1.61, "rev-vdW-DF2": 1.57, "RPBE": 2.22, "ωB97M-V": 1.65}], "agreement": {"margin": 0.03, "all methods but CCSD(T) on a cluster and RPBE": {"on_each_member's_sign": {"agree": 2, "disagree": 0}, "on_each_pair's_order": {"agree": 1, "disagree": 0}}, "all methods": {"on_each_member's_sign": {"agree": 2, "disagree": 0}, "on_each_pair's_order": {"agree": 1, "disagree": 0}}, "HSE06-D3(BJ) against r²SCAN+rVV10": {"on_each_member's_sign": {"agree": 2, "disagree": 0}, "on_each_pair's_order": {"agree": 1, "disagree": 0}, "mean_difference": 0.005, "mean_absolute_difference_as_percent_of_the_mean_size": 0.2, "mean_absolute_difference_in_changes_between_members_as_percent_of_their_mean_size": 1.2}, "rev-vdW-DF2 against r²SCAN+rVV10": {"on_each_member's_sign": {"agree": 2, "disagree": 0}, "on_each_pair's_order": {"agree": 1, "disagree": 0}, "mean_difference": 0.0, "mean_absolute_difference_as_percent_of_the_mean_size": 1.5, "mean_absolute_difference_in_changes_between_members_as_percent_of_their_mean_size": 7.1}, "ωB97M-V against r²SCAN+rVV10": {"on_each_member's_sign": {"agree": 2, "disagree": 0}, "on_each_pair's_order": {"agree": 1, "disagree": 0}, "mean_difference": 0.06, "mean_absolute_difference_as_percent_of_the_mean_size": 3.0, "mean_absolute_difference_in_changes_between_members_as_percent_of_their_mean_size": 2.4}, "CCSD(T) on a cluster against r²SCAN+rVV10": {"on_each_member's_sign": {"agree": 2, "disagree": 0}, "on_each_pair's_order": {"agree": 1, "disagree": 0}, "mean_difference": 0.055, "mean_absolute_difference_as_percent_of_the_mean_size": 2.7, "mean_absolute_difference_in_changes_between_members_as_percent_of_their_mean_size": 6.0}, "RPBE against r²SCAN+rVV10": {"on_each_member's_sign": {"agree": 2, "disagree": 0}, "on_each_pair's_order": {"agree": 1, "disagree": 0}, "mean_difference": 0.675, "mean_absolute_difference_as_percent_of_the_mean_size": 33.4, "mean_absolute_difference_in_changes_between_members_as_percent_of_their_mean_size": 13.1}}}, {"quantity": "the largest rise on the whole way from the reactants to the products, any desorption included, in eV", "methods_and_checks": ["Plane-wave PAW DFT on slabs in the DFT code, with no zero-point terms. A learned potential proposed the structures, r²SCAN+rVV10 converged them, and any other method is a single point on those. This sort of step missed our check against measurements. Against 4 measured apparent activation energies, of silanes with silica's OH and of water with Al–CH₃, with zero-point terms added, r²SCAN+rVV10 was off by 0.27 eV on average (31% of their mean size), and too low in 2. On the same structures the error was 0.26 eV (30%) in HSE06-D3(BJ), 0.28 eV (33%) in rev-vdW-DF2, 0.48 eV (56%) in RPBE. Of 5 differences over 0.3 eV between those cases, r²SCAN+rVV10 had the right sign in 3, and was off by 0.45 eV (55%) on average. One reference was measured in supercritical CO₂, and one is our slope through two measured rates. No barrier of a metal precursor, or on a nitride, was checked. As a rough test of energies, one molecule's ligand exchanges in r²SCAN+rVV10 released this share of a whole cycle's measured heat, which includes the film's condensation: 72% for Al₂O₃. RPBE has no dispersion term, so can put a state that dispersion binds, as it does a large adsorbed molecule, far too high. The methods' agreement is therefore also counted without it. A value “on a cluster” is a hybrid's on the slab, corrected to the named method on a cluster that is cut from it, and so isn't independent of that hybrid's."], "members": [{"member": "Me", "r²SCAN+rVV10": 2.44, "CCSD(T) on a cluster": 2.52, "HSE06-D3(BJ)": 2.44, "rev-vdW-DF2": 2.47, "RPBE": 3.37, "ωB97M-V": 2.51}, {"member": "NMe₂", "r²SCAN+rVV10": 1.6, "CCSD(T) on a cluster": 1.63, "HSE06-D3(BJ)": 1.61, "rev-vdW-DF2": 1.57, "RPBE": 2.48, "ωB97M-V": 1.65}], "agreement": {"margin": 0.03, "all methods but CCSD(T) on a cluster and RPBE": {"on_each_member's_sign": {"agree": 2, "disagree": 0}, "on_each_pair's_order": {"agree": 1, "disagree": 0}}, "all methods": {"on_each_member's_sign": {"agree": 2, "disagree": 0}, "on_each_pair's_order": {"agree": 1, "disagree": 0}}, "HSE06-D3(BJ) against r²SCAN+rVV10": {"on_each_member's_sign": {"agree": 2, "disagree": 0}, "on_each_pair's_order": {"agree": 1, "disagree": 0}, "mean_difference": 0.005, "mean_absolute_difference_as_percent_of_the_mean_size": 0.2, "mean_absolute_difference_in_changes_between_members_as_percent_of_their_mean_size": 1.2}, "rev-vdW-DF2 against r²SCAN+rVV10": {"on_each_member's_sign": {"agree": 2, "disagree": 0}, "on_each_pair's_order": {"agree": 1, "disagree": 0}, "mean_difference": 0.0, "mean_absolute_difference_as_percent_of_the_mean_size": 1.5, "mean_absolute_difference_in_changes_between_members_as_percent_of_their_mean_size": 7.1}, "ωB97M-V against r²SCAN+rVV10": {"on_each_member's_sign": {"agree": 2, "disagree": 0}, "on_each_pair's_order": {"agree": 1, "disagree": 0}, "mean_difference": 0.06, "mean_absolute_difference_as_percent_of_the_mean_size": 3.0, "mean_absolute_difference_in_changes_between_members_as_percent_of_their_mean_size": 2.4}, "CCSD(T) on a cluster against r²SCAN+rVV10": {"on_each_member's_sign": {"agree": 2, "disagree": 0}, "on_each_pair's_order": {"agree": 1, "disagree": 0}, "mean_difference": 0.055, "mean_absolute_difference_as_percent_of_the_mean_size": 2.7, "mean_absolute_difference_in_changes_between_members_as_percent_of_their_mean_size": 6.0}, "RPBE against r²SCAN+rVV10": {"on_each_member's_sign": {"agree": 2, "disagree": 0}, "on_each_pair's_order": {"agree": 1, "disagree": 0}, "mean_difference": 0.905, "mean_absolute_difference_as_percent_of_the_mean_size": 44.8, "mean_absolute_difference_in_changes_between_members_as_percent_of_their_mean_size": 6.0}}}, {"quantity": "the saddle's energy from the gas, in eV", "methods_and_checks": ["Plane-wave PAW DFT on slabs in the DFT code, with no zero-point terms. A learned potential proposed the structures, r²SCAN+rVV10 converged them, and any other method is a single point on those. This sort of step missed our check against measurements. Against 4 measured apparent activation energies, of silanes with silica's OH and of water with Al–CH₃, with zero-point terms added, r²SCAN+rVV10 was off by 0.27 eV on average (31% of their mean size), and too low in 2. On the same structures the error was 0.26 eV (30%) in HSE06-D3(BJ), 0.28 eV (33%) in rev-vdW-DF2, 0.48 eV (56%) in RPBE. Of 5 differences over 0.3 eV between those cases, r²SCAN+rVV10 had the right sign in 3, and was off by 0.45 eV (55%) on average. One reference was measured in supercritical CO₂, and one is our slope through two measured rates. No barrier of a metal precursor, or on a nitride, was checked. As a rough test of energies, one molecule's ligand exchanges in r²SCAN+rVV10 released this share of a whole cycle's measured heat, which includes the film's condensation: 72% for Al₂O₃. RPBE has no dispersion term, so can put a state that dispersion binds, as it does a large adsorbed molecule, far too high. The methods' agreement is therefore also counted without it. A value “on a cluster” is a hybrid's on the slab, corrected to the named method on a cluster that is cut from it, and so isn't independent of that hybrid's."], "members": [{"member": "Me", "r²SCAN+rVV10": 1.89, "CCSD(T) on a cluster": 1.95, "HSE06-D3(BJ)": 1.82, "rev-vdW-DF2": 1.97, "RPBE": 3.37, "ωB97M-V": 1.94}, {"member": "NMe₂", "r²SCAN+rVV10": 1.08, "CCSD(T) on a cluster": 1.09, "HSE06-D3(BJ)": 1.02, "rev-vdW-DF2": 1.11, "RPBE": 2.48, "ωB97M-V": 1.1}], "agreement": {"margin": 0.03, "all methods but CCSD(T) on a cluster and RPBE": {"on_each_member's_sign": {"agree": 2, "disagree": 0}, "on_each_pair's_order": {"agree": 1, "disagree": 0}}, "all methods": {"on_each_member's_sign": {"agree": 2, "disagree": 0}, "on_each_pair's_order": {"agree": 1, "disagree": 0}}, "HSE06-D3(BJ) against r²SCAN+rVV10": {"on_each_member's_sign": {"agree": 2, "disagree": 0}, "on_each_pair's_order": {"agree": 1, "disagree": 0}, "mean_difference": -0.065, "mean_absolute_difference_as_percent_of_the_mean_size": 4.4, "mean_absolute_difference_in_changes_between_members_as_percent_of_their_mean_size": 1.2}, "rev-vdW-DF2 against r²SCAN+rVV10": {"on_each_member's_sign": {"agree": 2, "disagree": 0}, "on_each_pair's_order": {"agree": 1, "disagree": 0}, "mean_difference": 0.055, "mean_absolute_difference_as_percent_of_the_mean_size": 3.7, "mean_absolute_difference_in_changes_between_members_as_percent_of_their_mean_size": 6.2}, "ωB97M-V against r²SCAN+rVV10": {"on_each_member's_sign": {"agree": 2, "disagree": 0}, "on_each_pair's_order": {"agree": 1, "disagree": 0}, "mean_difference": 0.035, "mean_absolute_difference_as_percent_of_the_mean_size": 2.4, "mean_absolute_difference_in_changes_between_members_as_percent_of_their_mean_size": 3.7}, "CCSD(T) on a cluster against r²SCAN+rVV10": {"on_each_member's_sign": {"agree": 2, "disagree": 0}, "on_each_pair's_order": {"agree": 1, "disagree": 0}, "mean_difference": 0.035, "mean_absolute_difference_as_percent_of_the_mean_size": 2.4, "mean_absolute_difference_in_changes_between_members_as_percent_of_their_mean_size": 6.2}, "RPBE against r²SCAN+rVV10": {"on_each_member's_sign": {"agree": 2, "disagree": 0}, "on_each_pair's_order": {"agree": 1, "disagree": 0}, "mean_difference": 1.44, "mean_absolute_difference_as_percent_of_the_mean_size": 97.0, "mean_absolute_difference_in_changes_between_members_as_percent_of_their_mean_size": 9.9}}}, {"quantity": "the adsorption energy, in eV", "methods_and_checks": ["Plane-wave PAW DFT on slabs in the DFT code, with no zero-point terms. A learned potential proposed the structures, r²SCAN+rVV10 converged them, and any other method is a single point on those. This sort of step missed our check against measurements. Against 4 measured apparent activation energies, of silanes with silica's OH and of water with Al–CH₃, with zero-point terms added, r²SCAN+rVV10 was off by 0.27 eV on average (31% of their mean size), and too low in 2. On the same structures the error was 0.26 eV (30%) in HSE06-D3(BJ), 0.28 eV (33%) in rev-vdW-DF2, 0.48 eV (56%) in RPBE. Of 5 differences over 0.3 eV between those cases, r²SCAN+rVV10 had the right sign in 3, and was off by 0.45 eV (55%) on average. One reference was measured in supercritical CO₂, and one is our slope through two measured rates. No barrier of a metal precursor, or on a nitride, was checked. As a rough test of energies, one molecule's ligand exchanges in r²SCAN+rVV10 released this share of a whole cycle's measured heat, which includes the film's condensation: 72% for Al₂O₃. RPBE has no dispersion term, so can put a state that dispersion binds, as it does a large adsorbed molecule, far too high. The methods' agreement is therefore also counted without it. A value “on a cluster” is a hybrid's on the slab, corrected to the named method on a cluster that is cut from it, and so isn't independent of that hybrid's."], "members": [{"member": "Me", "r²SCAN+rVV10": -0.54, "CCSD(T) on a cluster": -0.57, "HSE06-D3(BJ)": -0.62, "rev-vdW-DF2": -0.5, "RPBE": 0.2, "ωB97M-V": -0.57}, {"member": "NMe₂", "r²SCAN+rVV10": -0.52, "CCSD(T) on a cluster": -0.54, "HSE06-D3(BJ)": -0.58, "rev-vdW-DF2": -0.46, "RPBE": 0.26, "ωB97M-V": -0.55}], "agreement": {"margin": 0.03, "all methods but CCSD(T) on a cluster and RPBE": {"on_each_member's_sign": {"agree": 2, "disagree": 0}, "on_each_pair's_order": {"agree": 0, "disagree": 0, "too_close_to_tell": 1}}, "all methods": {"on_each_member's_sign": {"agree": 0, "disagree": 2}, "on_each_pair's_order": {"agree": 0, "disagree": 0, "too_close_to_tell": 1}}, "HSE06-D3(BJ) against r²SCAN+rVV10": {"on_each_member's_sign": {"agree": 2, "disagree": 0}, "on_each_pair's_order": {"agree": 0, "disagree": 0, "too_close_to_tell": 1}, "mean_difference": -0.07, "mean_absolute_difference_as_percent_of_the_mean_size": 13.2, "mean_absolute_difference_in_changes_between_members_as_percent_of_their_mean_size": null}, "rev-vdW-DF2 against r²SCAN+rVV10": {"on_each_member's_sign": {"agree": 2, "disagree": 0}, "on_each_pair's_order": {"agree": 0, "disagree": 0, "too_close_to_tell": 1}, "mean_difference": 0.05, "mean_absolute_difference_as_percent_of_the_mean_size": 9.4, "mean_absolute_difference_in_changes_between_members_as_percent_of_their_mean_size": null}, "ωB97M-V against r²SCAN+rVV10": {"on_each_member's_sign": {"agree": 2, "disagree": 0}, "on_each_pair's_order": {"agree": 0, "disagree": 0, "too_close_to_tell": 1}, "mean_difference": -0.03, "mean_absolute_difference_as_percent_of_the_mean_size": 5.7, "mean_absolute_difference_in_changes_between_members_as_percent_of_their_mean_size": null}, "CCSD(T) on a cluster against r²SCAN+rVV10": {"on_each_member's_sign": {"agree": 2, "disagree": 0}, "on_each_pair's_order": {"agree": 0, "disagree": 0, "too_close_to_tell": 1}, "mean_difference": -0.025, "mean_absolute_difference_as_percent_of_the_mean_size": 4.7, "mean_absolute_difference_in_changes_between_members_as_percent_of_their_mean_size": null}, "RPBE against r²SCAN+rVV10": {"on_each_member's_sign": {"agree": 0, "disagree": 2}, "on_each_pair's_order": {"agree": 0, "disagree": 0, "too_close_to_tell": 1}, "mean_difference": 0.76, "mean_absolute_difference_as_percent_of_the_mean_size": 143.4, "mean_absolute_difference_in_changes_between_members_as_percent_of_their_mean_size": null}}}, {"quantity": "the reaction energy, in eV", "methods_and_checks": ["Plane-wave PAW DFT on slabs in the DFT code, with no zero-point terms. A learned potential proposed the structures, r²SCAN+rVV10 converged them, and any other method is a single point on those. This sort of step missed our check against measurements. Against 4 measured apparent activation energies, of silanes with silica's OH and of water with Al–CH₃, with zero-point terms added, r²SCAN+rVV10 was off by 0.27 eV on average (31% of their mean size), and too low in 2. On the same structures the error was 0.26 eV (30%) in HSE06-D3(BJ), 0.28 eV (33%) in rev-vdW-DF2, 0.48 eV (56%) in RPBE. Of 5 differences over 0.3 eV between those cases, r²SCAN+rVV10 had the right sign in 3, and was off by 0.45 eV (55%) on average. One reference was measured in supercritical CO₂, and one is our slope through two measured rates. No barrier of a metal precursor, or on a nitride, was checked. As a rough test of energies, one molecule's ligand exchanges in r²SCAN+rVV10 released this share of a whole cycle's measured heat, which includes the film's condensation: 72% for Al₂O₃. RPBE has no dispersion term, so can put a state that dispersion binds, as it does a large adsorbed molecule, far too high. The methods' agreement is therefore also counted without it. A value “on a cluster” is a hybrid's on the slab, corrected to the named method on a cluster that is cut from it, and so isn't independent of that hybrid's."], "members": [{"member": "Me", "r²SCAN+rVV10": -1.18, "HSE06-D3(BJ)": -1.25, "rev-vdW-DF2": -1.07, "RPBE": -0.24, "ωB97M-V": -1.23}, {"member": "NMe₂", "r²SCAN+rVV10": -0.38, "CCSD(T) on a cluster": -0.42, "HSE06-D3(BJ)": -0.52, "rev-vdW-DF2": -0.32, "RPBE": 0.13, "ωB97M-V": -0.41}], "agreement": {"margin": 0.03, "all methods but RPBE and CCSD(T) on a cluster": {"on_each_member's_sign": {"agree": 2, "disagree": 0}, "on_each_pair's_order": {"agree": 1, "disagree": 0}}, "all methods": {"on_each_member's_sign": {"agree": 1, "disagree": 1}, "on_each_pair's_order": {"agree": 1, "disagree": 0}}, "HSE06-D3(BJ) against r²SCAN+rVV10": {"on_each_member's_sign": {"agree": 2, "disagree": 0}, "on_each_pair's_order": {"agree": 1, "disagree": 0}, "mean_difference": -0.105, "mean_absolute_difference_as_percent_of_the_mean_size": 13.5, "mean_absolute_difference_in_changes_between_members_as_percent_of_their_mean_size": 8.7}, "rev-vdW-DF2 against r²SCAN+rVV10": {"on_each_member's_sign": {"agree": 2, "disagree": 0}, "on_each_pair's_order": {"agree": 1, "disagree": 0}, "mean_difference": 0.085, "mean_absolute_difference_as_percent_of_the_mean_size": 10.9, "mean_absolute_difference_in_changes_between_members_as_percent_of_their_mean_size": 6.2}, "ωB97M-V against r²SCAN+rVV10": {"on_each_member's_sign": {"agree": 2, "disagree": 0}, "on_each_pair's_order": {"agree": 1, "disagree": 0}, "mean_difference": -0.04, "mean_absolute_difference_as_percent_of_the_mean_size": 5.1, "mean_absolute_difference_in_changes_between_members_as_percent_of_their_mean_size": 2.5}, "RPBE against r²SCAN+rVV10": {"on_each_member's_sign": {"agree": 1, "disagree": 1}, "on_each_pair's_order": {"agree": 1, "disagree": 0}, "mean_difference": 0.725, "mean_absolute_difference_as_percent_of_the_mean_size": 92.9, "mean_absolute_difference_in_changes_between_members_as_percent_of_their_mean_size": 53.7}}}]}